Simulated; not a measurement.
{"formula": "Na2Bi(CO3)(PO4)", "space_group": "P2_1/m", "property": "orbital make-up of the electronic states", "method": {"name": "r²SCAN, with Löwdin's projections of the states", "program": "our DFT code", "known_error": "In our tests on 61 crystals, our DFT code and VASP agreed within 0.05 eV on a centre and 1 point on a share nine times in ten, but another choice of orbitals often changes a share by 10 to 60% of itself, and typically moves a centre by 0.1 eV, or by 0.3 for an early metal's d and 0.7 for a metal's p."}, "notes": ["Our DFT code projects the states on free atoms' orbitals, made orthogonal by Löwdin's method, and our own script averages over energy, so counts and shares are approximate.", "A shell's centre is the mean energy of the middle 80% of its filled states, over all its element's atoms, and its marks are the means around their 10% and 90% points. Its count includes its share of the bonds, so a formally empty shell has one too.", "What a shell has below the lowest energy that is counted, as in the 2s bands of N, O and F, is left out, so its count can be short.", "Energies are from the valence-band top, and states are counted down to −12 eV, or −17 for Bi 6s. A shell may have gaps between its marks, so its centre is a mean and needn't be a level. Weight in a distant band can pull a mark far out, and the centre too.", "The shares of the highest filled and the lowest empty state are means over any states that are degenerate with them. Those within 0.3 eV can differ, since a flatter band nearby can outweigh that state.", "The rest of the states lies in shells that aren't named, such as most elements' outer s, or in no orbital, as between the atoms. Most metals' empty p shells aren't projected on, so their neighbours' counts and shares take in part of that weight.", "These states are calculated without spin–orbit coupling, which would split Bi 6p.", "The remaining notes are on the crystal's structure and ground state.", "With spin–orbit coupling a gap in r²SCAN is usually too narrow, so it needn't be nearer the real one than the gap without."], "values": {"filled_shells": {"Bi 6s": {"electrons_per_atom": 1.8, "centre_eV": -8.24, "lower_mark_eV": -10.3, "upper_mark_eV": -1.0}, "Bi 6p": {"electrons_per_atom": 1.3, "centre_eV": -4.03, "lower_mark_eV": -7.1, "upper_mark_eV": -1.4}, "C 2p": {"electrons_per_atom": 1.4, "centre_eV": -5.83, "lower_mark_eV": -6.5, "upper_mark_eV": -5.1}, "P 3p": {"electrons_per_atom": 1.1, "centre_eV": -5.01, "lower_mark_eV": -6.1, "upper_mark_eV": -3.2}, "O 2p": {"electrons_per_atom": 4.9, "centre_eV": -2.91, "lower_mark_eV": -6.6, "upper_mark_eV": -0.6}}, "shares_within_0.3_eV_of_the_valence_band_top_percent": {"O 2p": 90, "Bi 6s": 7, "Bi 6p": 1, "the rest": 2}, "shares_within_0.3_eV_of_the_conduction_band_bottom_percent": {"Bi 6p": 68, "O 2p": 15, "P 3p": 1, "C 2p": 1, "the rest": 15}, "shares_of_the_highest_filled_state_percent": {"O 2p": 82, "Bi 6s": 13, "Bi 6p": 2, "the rest": 2}, "shares_of_the_lowest_empty_state_percent": {"Bi 6p": 70, "O 2p": 13, "P 3p": 2, "the rest": 14}}, "structure": {"cell": {"a": 5.303, "b": 6.898, "c": 9.351, "beta": 90.54}, "sites": [["Na", "4f", 0.2607, 0.012, 0.2087], ["Bi", "2e", 0.1958, 0.25, 0.6107], ["C", "2e", 0.2386, 0.25, 0.9035], ["P", "2e", 0.7375, 0.25, 0.3958], ["O", "2e", 0.0241, 0.25, 0.8314], ["O", "2e", 0.2484, 0.25, 0.0361], ["O", "2e", 0.4604, 0.25, 0.3536], ["O", "2e", 0.4392, 0.25, 0.8225], ["O", "2e", 0.7616, 0.25, 0.5636], ["O", "4f", 0.1187, 0.5712, 0.6608]], "relaxed_in": "r²SCAN", "starting_structure": "a calculated one from the Materials Project"}, "ground_state": {"method": "r²SCAN", "program": "our DFT code", "energy_above_hull_meV_per_atom": 12, "magnetic_order": "none"}, "notes_on_the_results": {"notes": ["The remaining notes are on the crystal's structure and ground state.", "Without spin–orbit coupling, a wide gap in r²SCAN of an oxide of Bi is typically within about 10% of the measured edge of absorption."]}, "run_times": {"this_property": ["Our DFT code, r²SCAN single point with density of states (24 atoms, 60 k-points, 528-point k-mesh for the density of states): 61 s on 16 vCPUs (Intel Xeon)."]}}